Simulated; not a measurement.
{"fragment": "CO2", "formula": "CO2", "face": "δ-Ni₂Si(100)", "about": "Part of a network of reactions for the thermal atomic layer deposition of Ni2Si on itself. The slab was cut from the crystal at rev-vdW-DF2's lattice (a = 5.016, b = 3.715, c = 7.040 Å), and is 6.9 Å thick, with its lowest 44% of atoms held and Ni outermost. In rev-vdW-DF2 it had the lowest surface energy, by only 1 to 3%, of 57 endings of 9 low-index faces that aren't polar, each in its smallest cell, at chemical potentials midway between those of the film's equilibria with its two neighbouring solids. In rev-vdW-DF2's tests of this slab with Cl, CO and an adatom, a finer k-mesh than the energies' moved an energy of adsorption by up to 0.007 eV (0.5%), a wider cell (where the site was the same) by 0.009 eV (0.7%), and more held layers by 0.07 eV (5.0%), where the percentages are of those energies' mean size. The film is taken to be this form of the crystal, though it may grow in another, or be amorphous.", "method": "Plane-wave PAW DFT. rev-vdW-DF2 made the structures and vibrations, from starts that learned potentials proposed, and r²SCAN+rVV10, optB88-vdW and RPBE are single points on those structures. optB88-vdW is close kin to rev-vdW-DF2, so their agreement shows little, and RPBE has no dispersion, so it binds large fragments too weakly. A star marks what is adsorbed. Each fragment is alone in its cell on a clean face, where a film that grows is crowded and rough. Energies are electronic, with no zero-point energy unless they say so. The slab is Ni48Si24, with its lowest 32 atoms held, in a cell of 1.05 nm² by 22.5 Å, with a dipole correction. Its k-mesh is 2×2 shifted for structures and 3×3 for energies, which are extrapolated from a Gaussian smearing of 0.2 eV. Each energy had a search for lower electronic states. rev-vdW-DF2's also tested for a magnet, and the other methods have spin only where it found one. Free molecules and solids were relaxed in rev-vdW-DF2 too, in cells and meshes of their own, and each method has one cutoff for them and the slab. Atoms count as bonded within 1.22 times the sum of their covalent radii plus 0.1 Å, and hollows of different stacking aren't told apart. Wavenumbers are with the slab held still, so by the reduced mass the stretch of a bond to one of its atoms is too low, by up to about half where that atom is much the lighter.", "search": "The learned potential PET-MAD relaxed 112 starts, which were made by docking it at random sites. It then tried 64 changes to the lowest. Another learned potential relaxed 144 more starts. DFT relaxed 5 of the proposed structures.", "known_errors": ["Against 9 binding energies of H, O and small molecules on Ru, Rh and Ir, derived from measurements, the mean absolute error was 0.33 eV (29% of the mean size) in rev-vdW-DF2, 0.49 (43%) in r²SCAN+rVV10, 0.33 (29%) in optB88-vdW and 0.29 (25%) in RPBE. In rev-vdW-DF2, all of them were too strong. RPBE's error is mostly that of NH₃ and two alkanes, which it binds too weakly or not at all. In rev-vdW-DF2, 7 differences between them of over 0.2 eV (0.61 on average) were 25% off, and 100% had the right sign. So rev-vdW-DF2 missed our pass mark (0.2 eV and 25%, with differences under 50% off and 85% right in sign). Trends between faces are barely tested. No measured case had a halogen, a precursor or a large ligand, or was on Mo or a compound.", "A random 75 early fragments were searched again, about three times as hard and from another seed. In rev-vdW-DF2 that found a state over 0.1 eV lower (3% of a mean formation energy) in 6 of them, by at most 0.8 eV. The larger ones among them had had about 50 to 65 starts on PET-MAD, where later ones have 112."], "first_starts_that_became_something_else_on_PET-MAD": {"CO* + O*": 3}, "adsorption_energy_eV": {"reaction": "CO2(g) → CO2*", "rev-vdW-DF2": -0.42, "r²SCAN+rVV10": -0.65, "optB88-vdW": -0.38, "RPBE": 0.21, "range": "0.86 eV, 207% of their mean size (0.27 eV without RPBE)", "signs": "differ, but only by RPBE's"}, "formation_energy_eV": {"reaction": "2 H2O(g) + CH4(g) → CO2* + 4 H2(g)", "rev-vdW-DF2": 1.57, "r²SCAN+rVV10": 1.67, "optB88-vdW": 1.49, "RPBE": 2.23, "range": "0.74 eV, 43% of their mean size (0.18 eV without RPBE)", "signs": "agree"}, "desorption": {"about": "Whole, by detailed balance with an ideal gas, assuming that every collision sticks with no barrier, on 15 sites a nm². It may react sooner. The adsorbate's atoms vibrate harmonically on a rigid slab, with imaginary modes and those under 50 cm⁻¹ raised to that, which understates the entropy of what is loosely bound.", "°C": [200, 300, 400], "rev-vdW-DF2_zero_point_change_on_adsorbing_eV": -0.0, "free_energy_of_adsorption_at_10_Pa_eV": {"rev-vdW-DF2": [0.71, 0.95, 1.18], "r²SCAN+rVV10": [0.48, 0.71, 0.95], "optB88-vdW": [0.75, 0.99, 1.22]}, "log10_rate_constant_per_s": {"rev-vdW-DF2": [11.7, 12.4, 12.8], "r²SCAN+rVV10": [9.2, 10.3, 11.1], "optB88-vdW": [12.1, 12.7, 13.1], "range": [2.9, 2.4, 2.0]}, "unbound_at_this_structure_or_too_weakly_bound_for_a_rate_in": ["RPBE"]}, "in_rev-vdW-DF2": {"bonded": "O to 1 Ni (×2); C to 1 Ni", "bonds_to_the_slab_Å": {"O1–Ni(s)": [2.02], "C2–Ni(s)": [1.91], "O3–Ni(s)": [2.13]}, "own_bonds_Å": {"O1–C2": 1.24, "C2–O3": 1.23}, "bader_charge_e": -0.51, "bader_charges_e": {"O1": -1.1, "C2": 1.62, "O3": -1.03}, "work_function_eV": {"clean": 4.95, "with_it": 5.35}, "d_band_centre_of_the_bonded_atoms_when_clean_eV": -1.33, "largest_move_of_a_slab_atom_Å": 0.32, "wavenumbers_cm-1": "82 118 177 229 279 494 658 1144 1757", "poses_and_their_eV_above_it_on_the_structures_mesh": [["O to 1 Ni (×2); C to 1 Ni", 0.0], ["no bond to the slab", 0.13], ["no bond to the slab", 0.14], ["O to 1 Ni (×2); C to 2 Ni", 0.25]], "structure_Å": "O1 0.00 0.00 1.77; C2 -0.87 0.86 1.58; O3 -1.63 1.60 2.21; Ni(s) 0.84 -0.69 0.07; Ni(s) -1.71 1.71 0.09"}, "run_times": ["a search for a fragment's poses with the learned potential PET-MAD (75 atoms): 418 s on 16 vCPUs (AMD EPYC).", "relaxations with a learned potential, and not DFT (75 atoms): 26 s on one shared H100.", "rev-vdW-DF2 relaxation of a slab, 6 runs (72 to 75 atoms): 23 to 225 s each on 16 vCPUs (AMD EPYC).", "rev-vdW-DF2 single point on a slab, with a search for lower electronic states, 3 runs (72 to 75 atoms): 21 to 200 s each on 16 vCPUs (AMD EPYC).", "r²SCAN+rVV10 single point on a slab, with a search for lower electronic states, 2 runs (72 to 75 atoms): 89 to 202 s each on 16 vCPUs (AMD EPYC).", "optB88-vdW single point on a slab, with a search for lower electronic states, 2 runs (72 to 75 atoms): 32 to 41 s each on 16 vCPUs (AMD EPYC).", "RPBE single point on a slab, with a search for lower electronic states, 2 runs (72 to 75 atoms): 26 to 30 s each on 16 vCPUs (AMD EPYC).", "rev-vdW-DF2 force constants of an adsorbate by finite differences in the DFT code (75 atoms): 438 s on 16 vCPUs (AMD EPYC)."]}